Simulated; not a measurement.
{"series": "Loss of iPr-amd from Al(iPr-amd)Z2 as a radical, in the gas", "what_changes": "the ligand Z, which stays", "about": "These values are gathered from the members' own records, and the series may have further members that aren't given here. A pair of members is compared in the methods that have both. The methods disagree on it if two put it in opposite orders, each by more than any stated margin, and it's otherwise too close to tell if one is within that margin. Signs are counted likewise. A percentage is null where the mean size is within the margin. Agreement between methods doesn't show that they're right.", "quantities": [{"quantity": "the reaction's enthalpy at 298 K, in kJ/mol", "methods_and_checks": ["Single points, in Gaussian bases, on PBE0-D3(BJ) structures, with shared vibrational and spin–orbit terms. CCSD(T) is in a triple-zeta basis, with MP2's correction to quadruple zeta. A member may never have been made. The check that follows covers only the members that are marked as within it. On 36 measured main-group bond enthalpies (nearly all to H, halogens or alkyls, and none of them to Ga or In), ωB97M-V is off by a mean of 10 kJ/mol (3.1%), and passes the marks that were set beforehand."], "members": [{"member": "AlMe2(iPr-amd) (Z = Me)", "ωB97M-V": 516.9, "PBE0-D3(BJ)": 491.5, "r²SCAN-D4": 483.8, "ωB97M(2)": 514.2, "CCSD(T)": 511.0}, {"member": "AlCl2(iPr-amd) (Z = Cl)", "ωB97M-V": 535.0, "PBE0-D3(BJ)": 512.6, "r²SCAN-D4": 501.8, "ωB97M(2)": 532.1, "CCSD(T)": 529.8}, {"member": "Al(iPr-amd)3 (Z = iPr-amd, N,N'-diisopropylacetamidinato)", "ωB97M-V": 503.4, "PBE0-D3(BJ)": 454.3, "r²SCAN-D4": 442.0, "ωB97M(2)": 485.2}], "agreement": {"margin": 4.0, "all methods": {"on_each_member's_sign": {"agree": 3, "disagree": 0}, "on_each_pair's_order": {"agree": 3, "disagree": 0}}, "PBE0-D3(BJ) against ωB97M-V": {"on_each_member's_sign": {"agree": 3, "disagree": 0}, "on_each_pair's_order": {"agree": 3, "disagree": 0}, "mean_difference": -32.3, "mean_absolute_difference_as_percent_of_the_mean_size": 6.2, "mean_absolute_difference_in_changes_between_members_as_percent_of_their_mean_size": 84.5}, "r²SCAN-D4 against ωB97M-V": {"on_each_member's_sign": {"agree": 3, "disagree": 0}, "on_each_pair's_order": {"agree": 3, "disagree": 0}, "mean_difference": -42.6, "mean_absolute_difference_as_percent_of_the_mean_size": 8.2, "mean_absolute_difference_in_changes_between_members_as_percent_of_their_mean_size": 89.6}, "ωB97M(2) against ωB97M-V": {"on_each_member's_sign": {"agree": 3, "disagree": 0}, "on_each_pair's_order": {"agree": 3, "disagree": 0}, "mean_difference": -7.93, "mean_absolute_difference_as_percent_of_the_mean_size": 1.5, "mean_absolute_difference_in_changes_between_members_as_percent_of_their_mean_size": 49.1}, "CCSD(T) against ωB97M-V": {"on_each_member's_sign": {"agree": 2, "disagree": 0}, "on_each_pair's_order": {"agree": 1, "disagree": 0}, "mean_difference": -5.55, "mean_absolute_difference_as_percent_of_the_mean_size": 1.1, "mean_absolute_difference_in_changes_between_members_as_percent_of_their_mean_size": 3.9}}}]}